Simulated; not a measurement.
{"formula": "Ce3Th3O11", "space_group": "Pm", "property": "orbital make-up of the electronic states", "method": {"name": "r²SCAN+U (U = 1 eV on Ce), with Löwdin's projections of the states", "program": "dft", "known_error": "We haven't tested it with a U on an f shell, and without a U another choice of orbitals often changes a share by 10 to 60% of itself, and typically moves a centre by 0.1 eV, or by 0.3 for an early metal's d and 0.7 for a metal's p."}, "notes": ["The DFT code projects the states on free atoms' orbitals, made orthogonal by Löwdin's method, and our own script averages over energy, so counts and shares are approximate.", "A shell's centre is the mean energy of the middle 80% of its filled states, over all its element's atoms, and its marks are the means around their 10% and 90% points. Its count includes its share of the bonds, so a formally empty shell has one too.", "What a shell has below the lowest energy that is counted, as in the 2s bands of N, O and F, is left out, so its count can be short.", "Energies are from the Fermi level, and states are counted down to −12 eV. A shell may have gaps between its marks, so its centre is a mean and needn't be a level. Weight in a distant band can pull a mark far out, and the centre too.", "The U lowers the filled states of the shell that it acts on and raises the empty ones, so these figures depend on its size.", "Densities of states are of both spins, and are converged to about 5%, except beside narrow peaks and in dips. Those at the Fermi level are averaged over about 0.1 eV, so beside a steep edge they take in its tail.", "The rest of the states lies in shells that aren't named, such as most elements' outer s, or in no orbital, as between the atoms. Most metals' empty p shells aren't projected on, so their neighbours' counts and shares take in part of that weight.", "The d shells of Ce and Th are wide enough to take in part of the neighbours' states, so their weight in the filled states and at the Fermi level can be too high.", "The f shell of Th is empty in the free atom, so its count is mixed in from other states, and its weight in the filled states and at the Fermi level depends much on the projection.", "These states are calculated without spin–orbit coupling, which would split Ce 4f, Th 5f and Th 6d.", "The remaining notes are on the crystal's structure and ground state.", "r²SCAN+U can choose the wrong magnetic order, or give one to a crystal that really has none."], "caution": "The crystal's structure or ground state is in some doubt; see the notes after the results.", "structure": {"cell": {"a": 6.854, "b": 3.927, "c": 9.67, "beta": 89.99}, "sites": [["Ce", "1a", 0, 0, 0], ["Ce", "1a", 0.3459, 0, 0.6541], ["Ce", "1b", 0.5314, 0.5, 0.0076], ["Th", "1a", 0.6835, 0, 0.3369], ["Th", "1b", 0.1838, 0.5, 0.3281], ["Th", "1b", 0.8557, 0.5, 0.6712], ["O", "1a", 0.0124, 0, 0.2458], ["O", "1a", 0.0332, 0, 0.7575], ["O", "1a", 0.3502, 0, 0.4116], ["O", "1a", 0.6633, 0, 0.0774], ["O", "1a", 0.6892, 0, 0.5892], ["O", "1b", 0.176, 0.5, 0.5738], ["O", "1b", 0.2047, 0.5, 0.0643], ["O", "1b", 0.4907, 0.5, 0.771], ["O", "1b", 0.52, 0.5, 0.2539], ["O", "1b", 0.8448, 0.5, 0.9166], ["O", "1b", 0.8489, 0.5, 0.4172]], "relaxed_in": "r²SCAN+U (U = 1 eV on Ce)", "starting_structure": "a calculated one from the Materials Project"}, "values": {"filled_shells": {"Ce 5d": {"electrons_per_atom": 1.3, "centre_eV": -4.55, "lower_mark_eV": -5.5, "upper_mark_eV": -3.3}, "Ce 4f": {"electrons_per_atom": 1.0, "centre_eV": -1.18, "lower_mark_eV": -4.0, "upper_mark_eV": 0.0}, "Th 6d": {"electrons_per_atom": 1.3, "centre_eV": -4.88, "lower_mark_eV": -5.8, "upper_mark_eV": -3.5}, "Th 5f": {"electrons_per_atom": 0.6, "centre_eV": -3.6, "lower_mark_eV": -4.9, "upper_mark_eV": -2.8}, "O 2p": {"electrons_per_atom": 4.7, "centre_eV": -3.93, "lower_mark_eV": -5.3, "upper_mark_eV": -2.8}}, "states_at_the_fermi_level_per_eV_per_atom": 0.59, "mean_states_per_eV_per_atom_in_ranges_from_the_fermi_level": {"−1.5 to 0 eV": 0.078, "−0.3 to 0 eV": 0.39, "0 to 0.3 eV": 0.2, "0 to 1.5 eV": 0.39}, "shares_at_the_fermi_level_percent": {"Ce 4f": 96, "O 2p": 2, "Ce 5d": 1, "the rest": 1}, "states_at_the_fermi_level_per_eV_per_atom_of_its_element": {"Ce 5d": 0.045, "Ce 4f": 3.22, "Th 6d": 0.01, "Th 5f": 0.011, "O 2p": 0.016}}, "ground_state": {"method": "r²SCAN+U", "program": "dft", "energy_above_hull_meV_per_atom": 27, "magnetic_order": "ferromagnetic", "kind_of_order_is_decided_in_this_method": false}, "notes_on_the_results": {"notes": ["Within 1.5 eV of the Fermi level the density of states, per eV and atom and averaged over about 0.1 eV, is highest (1.36) at the upper end of that range. Unaveraged, it is under 0.002, as in a gap or a very light band, from about −2.37 to −0.27 eV.", "The remaining notes are on the crystal's structure and ground state.", "One compound that might be among its lowest competing phases, Ce₁₆O₂₇ (from the Materials Project, space group P1, with 86 atoms in its primitive cell), went uncalculated, so the energy above the hull may be too low.", "The magnetic order is undecided, since the lowest states are too close to rank with confidence.", "The electrons with a U may settle in several states, and this is the lowest that a search found in this cell.", "The crystal comes out as a metal with its U, which suits insulators: a U favours moments, and an order of charges or orbitals that would open a gap can be missed."]}, "run_times": {"this_property": ["r²SCAN+U single point with density of states (17 atoms, 180 k-points, 1,190-point k-mesh for the density of states, spin-polarised): 3.4 min on 16 vCPUs (AMD EPYC)."]}}